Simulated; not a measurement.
{"formula": "C14H14CuN4O8", "space_group": "P-1", "property": "refractive index and optical absorption", "method": {"name": "r²SCAN+rVV10 by independent particles, moved to HSE06's gap, without excitons, local fields, phonons or spin–orbit coupling", "program": "dft", "known_error": "We have no test on magnets, and in our tests on 54 other crystals with direct gaps over 1.2 eV, it missed the refractive index measured below the gap by 3% on average."}, "notes": ["In a magnet one shift for all transitions is crude, and those within an ion's own shell, which colour many such crystals, are missing. Local fields would lower the index and the absorption most for light polarised perpendicular to its chains.", "The onsets share the error of HSE06's gap. In our tests on nine magnetic oxides of copper, HSE06's gap was always wider than the measured one, by 1.4 eV on average.", "Coordinates of k are in the reciprocal axes of the conventional cell.", "The remaining notes are on the crystal's structure and ground state.", "r²SCAN binds monovalent Cu in oxides too weakly against divalent Cu and the metal, by about 0.1 eV for each Cu atom in our test against measurement. So it makes Cu₂O unstable against CuO and Cu, though the real one is stable.", "Without a U, the gap in r²SCAN+rVV10 of a compound with moments on an open d shell can be several times too narrow.", "r²SCAN+rVV10 can choose the wrong magnetic order, or give one to a crystal that really has none."], "caution": "The crystal's structure or ground state is in some doubt; see the notes after the results.", "structure": {"cell": {"a": 7.119, "b": 7.544, "c": 8.437, "alpha": 111.13, "beta": 95.04, "gamma": 116.99}, "sites": [["Cu", "1a", 0, 0, 0], ["C", "2i", 0.1849, 0.8197, 0.7666], ["C", "2i", 0.2164, 0.4227, 0.0155], ["C", "2i", 0.3048, 0.7124, 0.4204], ["C", "2i", 0.3371, 0.7294, 0.7257], ["C", "2i", 0.3635, 0.6757, 0.1307], ["C", "2i", 0.3641, 0.2278, 0.5948], ["C", "2i", 0.379, 0.2211, 0.4337], ["O", "2i", 0.0568, 0.8036, 0.6467], ["O", "2i", 0.0992, 0.3519, 0.8645], ["O", "2i", 0.2035, 0.9032, 0.9333], ["O", "2i", 0.2333, 0.3069, 0.089], ["N", "2i", 0.4143, 0.7421, 0.5734], ["N", "2i", 0.4381, 0.7326, 0.3175], ["H", "2i", 0.1402, 0.6817, 0.3858], ["H", "2i", 0.2316, 0.2056, 0.6537], ["H", "2i", 0.2697, 0.752, 0.1141], ["H", "2i", 0.2466, 0.5554, 0.7018], ["H", "2i", 0.2617, 0.1972, 0.3269], ["H", "2i", 0.4834, 0.8209, 0.8402], ["H", "2i", 0.5082, 0.74, 0.0854]], "relaxed_in": "r²SCAN+rVV10", "starting_structure": "a measured one from the Crystallography Open Database"}, "values": {"refractive_index_at_long_wavelengths": 1.7, "electronic_permittivity": 2.88, "refractive_index_at_589_nm": 1.72, "refractive_index_at_589_nm_by_polarisation": {"nearly perpendicular to the ac plane": 1.6, "at 13° from a": 1.72, "at 19° from c": 1.83}, "birefringence_at_long_wavelengths": 0.214, "birefringence_at_589_nm": 0.222, "abbe_number": 42, "onset_of_direct_absorption_at_1_per_μm_eV": 4.49, "onset_above_band_gap_eV": 0.41, "onset_of_direct_absorption_at_10_per_μm_eV": 5.22, "direct_absorption_at_589_nm_per_μm": 0, "efficiency_of_an_ideal_solar_cell_0.5_μm_thick_by_direct_absorption_percent": 0.0}, "ground_state": {"method": "r²SCAN+rVV10", "program": "dft", "energy_above_hull_meV_per_atom": 216, "magnetic_order": "ferromagnetic", "kind_of_order_is_decided_in_this_method": false}, "notes_on_the_results": {"notes": ["Every transition is moved up by 1.76 eV, which makes the least direct gap 4.36 eV, as in HSE06. The band gap in HSE06 is 4.08 eV, and without a phonon or the flip of a spin nothing is absorbed between the two.", "The transition across r²SCAN+rVV10's least direct gap, at a point near k = (0.14, −0.3, 0.37), is weak: its Kane energy 2|p|²/m is 0.02 eV, as a mean over polarisations. The first transition at that point whose mean Kane energy is 1 eV or more lies 2.68 eV higher.", "Some polarisation reaches 1 per μm at 4.36 eV, and at 5.36 eV all of them do, a spread of 1.00 eV. The first polarisation lies at 23° from b and the last at 22° from c, 80° apart. In between, the strongest absorption falls back to 1.4 per μm, at 4.44 eV.", "Up to 11 eV, the mean ε₂, smoothed, has 5 peaks, of which the lowest in energy and the most prominent are 0.92 at 5.4 eV, 0.77 at 5.9 eV, 2.0 at 7.0 eV and 3.1 at 8.2 eV.", "The remaining notes are on the crystal's structure and ground state.", "The magnetic order is undecided, since the lowest states are too close to rank with confidence. The spins lie 7.1 Å or more apart and hardly couple, so they would be paramagnetic at all but the lowest temperatures.", "The gap depends on the order: in r²SCAN+rVV10 and on the same k-points, another state, with opposed spins and no net moment, has a gap that is 0.07 eV wider."]}, "run_times": {"this_property": ["HSE06 single point with band energies (41 atoms, 3×3×3 k-mesh, bands at 9 k-points, spin-polarised): 96 s on 16 vCPUs (AMD EPYC).", "r²SCAN+rVV10 single point with independent-particle optics, 2 runs (41 atoms, 120 k-points, spin-polarised): 86 s (1 k-point for the optics, 56 empty bands) and 21 min (93 empty bands) on 16 vCPUs (AMD EPYC).", "Together these used 6.4 vCPU-hours."]}}